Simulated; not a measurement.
{"formula": "Sn2TeSe", "space_group": "Pmc2_1", "property": "electric field gradients and quadrupole couplings", "method": {"name": "r²SCAN+rVV10", "program": "dft", "known_error": "In our tests on 74 crystals, 83 quadrupole couplings of various elements lay typically 10% from the measured ones, and within 25% four times in five, though small ones can be far off."}, "notes": ["The gradients are for atoms at rest. Vzz is the tensor's principal value of largest size. A site's number counts its element's sites in the structure's order.", "Spin–orbit coupling is left out, which can move the gradients at and beside Sn and Te. In our tests it moved some heavy elements' by next to nothing, and Bi's in Bi₂Se₃ by over half.", "The remaining notes are on the crystal's structure and ground state.", "Without spin–orbit coupling, a narrow gap in r²SCAN+rVV10 of a compound of Sb, Te, Hg or Tl can be too wide as well as too narrow."], "structure": {"cell": {"a": 4.263, "b": 4.725, "c": 11.865}, "sites": [["Sn", "2a", 0, 0.1106, 0], ["Sn", "2b", 0.5, 0.3228, 0.2365], ["Te", "2a", 0, 0.2458, 0.7535], ["Se", "2b", 0.5, 0.2617, 0.4652]], "relaxed_in": "r²SCAN+rVV10", "starting_structure": "a calculated one from the Open Quantum Materials Database"}, "values": {"sites": {"Sn1": {"Vzz_1e21_V_per_m2": -9.29, "asymmetry": 0.22}, "Sn2": {"Vzz_1e21_V_per_m2": -9.68, "asymmetry": 0.33}, "Te": {"Vzz_1e21_V_per_m2": -9.6, "asymmetry": 0.68}, "Se": {"Vzz_1e21_V_per_m2": -9.22, "asymmetry": 0.22, "Vzz_axis": "at 61° to its shortest bond (to Sn)"}}}, "ground_state": {"method": "r²SCAN+rVV10", "program": "dft", "energy_above_hull_meV_per_atom": 21, "magnetic_order": "none"}, "notes_on_the_results": {"notes": ["By Löwdin's projections, Se's p orbital along the axis of Vzz holds 1.60 electrons, and the two across it 1.45 each on average. These counts move charge from anions to cations, so they compare only between sites with like neighbours, and to about 0.03 electron. In our tests an imbalance of under 0.2 electron followed the gradient poorly."]}, "run_times": {"this_property": ["r²SCAN+rVV10 single point with electric field gradients (8 atoms, 168 k-points): 27 s on 4 vCPUs (AMD EPYC).", "r²SCAN+rVV10 single point (8 atoms, 168 k-points): 45 s on 4 vCPUs (AMD EPYC).", "Together these used 4.8 vCPU-minutes."]}}